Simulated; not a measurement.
{"formula": "K8Br5Cl3", "space_group": "R-3m", "property": "band gap", "method": {"name": "HSE06, without phonons or spin–orbit coupling, but for the values that name the coupling", "program": "dft"}, "notes": ["The change that spin–orbit coupling makes to the gap is from HSE06 made self-consistent with it."], "values": {"band_gap_eV": 5.82, "gap_type": "direct", "valence_top_at": "Γ", "conduction_bottom_at": "Γ", "least_direct_gap_eV": 5.82, "band_gap_with_spin_orbit_eV": 5.65, "least_direct_gap_with_spin_orbit_eV": 5.65}, "structure": {"cell": {"a": 9.088, "c": 22.271}, "sites": [["K", "6c", 0, 0, 0.254], ["K", "18h", 0.1639, 0.8361, 0.5861], ["Br", "3a", 0, 0, 0], ["Br", "3b", 0, 0, 0.5], ["Br", "9d", 0.5, 0, 0.5], ["Cl", "9e", 0.5, 0, 0]], "relaxed_in": "r²SCAN+rVV10", "starting_structure": "a calculated one from the Alexandria database"}, "ground_state": {"method": "r²SCAN+rVV10", "program": "dft", "energy_above_hull_meV_per_atom": 4, "band_gap_eV": 5.16, "magnetic_order": "none"}, "notes_on_the_results": {"on_the_method": {"known_error": "In our tests on ten ionic halides to which it gave 4 to 6 eV, HSE06 was 1.1 to 2.6 eV narrower than the measured band gap."}}, "run_times": {"this_property": ["HSE06 single point (16 atoms, 2×2×2 k-mesh): 9 s on 16 vCPUs (AMD EPYC).", "r²SCAN+SOC single point with band energies (16 atoms, 16 k-points, with a search for the band edges over many further k-points): 10 s on 16 vCPUs (AMD EPYC).", "HSE06+SOC single point (16 atoms, 2×2×2 k-mesh): 85 s on 16 vCPUs (Intel Xeon).", "r²SCAN single point, 2 runs (16 atoms): 5 s (16 k-points) and 10 s (4×4×4 k-mesh) on 4 vCPUs (AMD EPYC).", "r²SCAN single point with band energies (16 atoms, 16 k-points, bands at 35 k-points): 8 s on 16 vCPUs (Intel Xeon).", "r²SCAN single point with band energies (16 atoms, 16 k-points, bands at 3 k-points): 6 s on 4 vCPUs (Intel Xeon).", "Together these used 31 vCPU-minutes."]}}